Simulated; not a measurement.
{"material": "Fm-3m LaS(100) on Fm-3m Co₂MnGe(100)", "family": "joints between two conductors", "design": {"substrate": "Co2MnGe", "film": "LaS", "fit": 1}, "method": "One abrupt interface between two stoichiometric slabs in vacuum, at 0 K, with the film strained to the substrate. Indices are on the axes of each space group's standard setting. Each crystal was relaxed beforehand in r²SCAN+rVV10 in VASP. The learned potential PET-MAD ranked its faces and endings, and with D3 chose the arrangement, and but for magnetic metals and some other magnets set the film's thinning and inner displacements and each slab's far face, which DFT holds as they are. r²SCAN+rVV10 in our DFT code (PAW, 480 eV, dipole correction) relaxed up to 6 Å on each side of the interface, and the same atoms of each slab alone, for up to three pairs of endings. The values are those of the pair with the highest work of separation less the cost of its two cuts, which is the potential's less what the bare slabs gain in DFT.", "check_against_measurements": {"summary": "The works were compared with published values for 30 pairs. The 6 pairs of solid elements, whose values rest on estimated surface energies, were 0.27 J/m² off (root mean square), but the 24 of a metal on a carbide, nitride or boride, mostly measured as liquid drops and then raised by 28% (the median by which the solid metals' calculated surface energies exceed their liquids' measured surface tensions), were 1.3 J/m² too high on average, and their differences hardly beat predicting none (1.15 against 1.26 J/m²). The work functions of 41 faces, nearly all of elements, were 0.31 eV off, and 0.11 eV too low on average. Works between other compounds, and the distance, are unchecked. About a fifth of the library was added after this comparison: most of its magnets, ordered alloys and semimetals, every crystal of over 24 atoms, and those with Pr, Nd or a noble gas.", "properties": {"work of separation": {"bar": "missed, with an error in a change of 1.18 J/m², against a bar of 0.45 and 1.44 for predicting no change", "least_change_taken_as_resolved": "1.45 J/m²"}, "contact potential": {"bar": "missed, with an error in a change of 0.41 eV, against a bar of 0.30 and 0.82 for predicting no change", "least_change_taken_as_resolved": "0.45 eV"}}}, "warnings": ["r²SCAN often makes a magnetic metal's moments too large, as it may Co₂MnGe's.", "Nothing tests how far the two crystals would react in time, or whether this interface could be grown. Other faces, endings or oxygen contents can give very different values."], "caution": "Some of these results are doubtful; see the notes after them.", "substrate": {"formula": "Co2MnGe", "space_group": "Fm-3m", "lattice_lengths_A": [5.669, 5.669, 5.669], "face": "(100)", "cells_in_the_ending": 1, "outer_planes_before_relaxing": "Co₂, MnGe at 1.4 Å, Co₂ at 2.8 Å", "on_the_relaxed_bare_face": "each element's outermost atom lies at a depth of 0.0 Å for Co, 1.5 Å for Ge and 1.5 Å for Mn", "bare_work_function_eV": 4.3}, "film": {"formula": "LaS", "space_group": "Fm-3m", "lattice_lengths_A": [5.866, 5.866, 5.866], "face": "(100)", "cells_in_the_ending": 1, "outer_planes_before_relaxing": "LaS, LaS at 2.9 Å", "on_the_relaxed_bare_face": "each element's outermost atom lies at a depth of 0.0 Å for S and 0.3 Å for La", "note": "The lattice lengths are the unstrained crystal's, and the bare levels the strained film's.", "bare_work_function_eV": 2.13}, "fit": "1 cell of LaS(100) on 1 of Co₂MnGe(100), with [01-1] along [011], in 16.1 Å² and 28 atoms; the film is strained by −3.4% and −3.4% in the plane and +1.1% along its normal", "values": {"work_of_separation_J_per_m2": 2.13, "shortest_distance_across_A": 2.2, "contact_potential_eV": -2.16}, "standard_errors": {}, "definitions": {"work_of_separation_J_per_m2": "The energy to part the interface into two relaxed slabs, with the film still strained.", "shortest_distance_across_A": "The shortest distance between an atom of the substrate and one of the film.", "contact_potential_eV": "The film's work function less the substrate's, on the bare faces that join."}, "search": ["the learned potential PET-MAD, with D3's dispersion, relaxed 32 placings of 2 pairs of endings, and has a work of separation of 2.35 J/m² for this one", "Co₂MnGe ends, before relaxing and in one cell of its face, in Co₂, MnGe at 1.4 Å, Co₂ at 2.8 Å", "LaS ends, before relaxing and in one cell of its face, in LaS, LaS at 2.9 Å", "the potential has no spin, and was given Ni in place of Co and Cr in place of Mn", "in the search, magnetic Co₂MnGe kept its bulk's structure throughout"], "other_endings": ["in the same DFT with Co₂MnGe ending in MnGe, Co₂ at 1.4 Å, MnGe at 2.8 Å, which ranks 0.59 J/m² behind: contact potential −1.67 eV and work of separation 1.59 J/m², with a bare work function of 3.80 eV for Co₂MnGe and S–Mn nearest across (its joined cell's furthest atom, of Mn, moved 0.25 Å)"], "bonding": "shortest distance across 2.20 Å (La–Co, the film's atom first); contacts within 1.17 times their covalent radii and 0.7 Å of both atoms' shortest: La–Co 6.2 per nm² at 2.20 Å, S–Co 6.2 per nm² at 2.36 Å", "magnetism": ["bulk Co₂MnGe is ferromagnetic, with 1.0 µB on Co and 3.2 µB on Mn and 5.0 µB for each formula unit, which came lowest from 10 collinear starts in VASP's r²SCAN before it was relaxed, by 159 meV for each magnetic atom; longer and non-collinear orders weren't tried, and the real crystal's may differ", "in our DFT code's spheres, which differ from VASP's, its magnetic atoms nearest the interface have 0.4 to 1.4 µB on Co, against 1.9 µB on Co at the bare face; inside the slab they have 3.2 µB on Mn and 1.0 µB on Co", "with spins started as in the bulk, the joined cell has 26.1 µB, and its parts 28.6"], "moments_of_the_structures_atoms_bohr_magnetons": [3.78, -0.05, 1.24, 1.23, 3.15, -0.05, 1.08, 1.08, 3.16, -0.04, 1.01, 1.04, 3.14, -0.04, 1.12, 1.03, 3.08, -0.04, 1.35, 0.42, -0.0, -0.0, -0.0, -0.0, -0.0, 0.0, 0.01, 0.0], "structure": {"cell_A": [[4.009, 0.0, 0.0], [0.0, 4.009, 0.0], [0.0, 0.0, 38.4]], "symbols": "Mn Ge Co Co Mn Ge Co Co Mn Ge Co Co Mn Ge Co Co Mn Ge Co Co La S La S La S La S", "substrate_atoms": 20, "positions_from_the_learned_potential_A": [[2.0, 2.0, 6.8], [0.0, 0.0, 6.8], [2.0, 0.0, 8.22], [0.0, 2.0, 8.22], [0.0, 0.0, 9.63], [2.0, 2.0, 9.63], [0.0, 2.0, 11.05], [2.0, 0.0, 11.05], [2.0, 2.0, 12.47], [0.0, 0.0, 12.47], [2.0, 0.0, 13.89], [0.0, 2.0, 13.89], [0.0, 0.0, 15.3], [2.0, 2.0, 15.3], [0.0, 2.0, 16.72], [2.0, 0.0, 16.72], [2.0, 2.0, 18.14], [0.0, 0.0, 18.14], [2.0, 0.0, 19.56], [0.0, 2.0, 19.56], [2.0, 2.02, 31.33], [4.01, 0.01, 31.6], [4.01, 0.01, 28.5], [2.0, 2.01, 28.49], [2.0, 2.02, 25.52], [4.01, 0.01, 25.48], [4.0, 0.01, 21.82], [2.0, 2.02, 22.7]], "relaxed_positions_A": [[2.0, 2.0, 6.8], [0.0, 0.0, 6.8], [2.0, 0.0, 8.22], [0.0, 2.0, 8.22], [0.0, 0.0, 9.63], [2.0, 2.0, 9.63], [0.0, 2.0, 11.05], [2.0, 0.0, 11.05], [2.0, 2.0, 12.47], [0.0, 0.0, 12.47], [2.0, 0.0, 13.89], [0.0, 2.0, 13.89], [0.0, -0.0, 15.32], [2.01, 2.0, 15.3], [0.0, 2.0, 16.71], [2.01, -0.0, 16.73], [2.02, 2.0, 18.14], [-0.01, -0.0, 18.18], [1.99, -0.01, 19.63], [0.04, 2.0, 19.38], [1.78, 3.98, 30.57], [3.79, 1.97, 30.84], [3.79, 1.97, 27.74], [1.78, 3.97, 27.73], [1.78, 3.97, 24.84], [3.78, 1.97, 24.71], [3.75, 1.97, 21.57], [1.78, 3.98, 21.97]], "largest_force_eV_per_A": 0.044}, "notes_on_the_results": {"warnings": ["Of Co₂MnGe's 15 moments, 1 collapsed in the joined cell. No other order was tried, and the values belong to those states."]}, "run_times": ["structure search with the learned potential PET-MAD and D3 (28 atoms): 79 s on 16 vCPUs (AMD EPYC).", "r²SCAN+rVV10 relaxation of a slab in our DFT code, 7 runs (8 to 28 atoms): 31 to 464 s each on 16 vCPUs (AMD EPYC).", "r²SCAN+rVV10 single point of a slab in our DFT code, 5 runs (8 to 28 atoms): 12 to 113 s each on 16 vCPUs (AMD EPYC, Intel Xeon)."]}